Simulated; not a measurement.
{"formula": "Sr3Zn2Al4", "space_group": "P-6m2", "property": "orbital make-up of the electronic states", "method": {"name": "r²SCAN, with Löwdin's projections of the states", "program": "our DFT code", "known_error": "In our tests on 61 crystals, our DFT code and VASP agreed within 0.05 eV on a centre and 1 point on a share nine times in ten, but another choice of orbitals often changes a share by 10 to 60% of itself, and typically moves a centre by 0.1 eV, or by 0.3 for an early metal's d and 0.7 for a metal's p."}, "notes": ["Our DFT code projects the states on free atoms' orbitals, made orthogonal by Löwdin's method, and our own script averages over energy, so counts and shares are approximate.", "A shell's centre is the mean energy of the middle 80% of its filled states, over all its element's atoms, and its marks are the means around their 10% and 90% points. Its count includes its share of the bonds, so a formally empty shell has one too.", "In our tests against measurement (in arXiv:1505.05245 and arXiv:2007.11150), r²SCAN put the d states of Zn and Cd 1.6 to 3.2 eV too high.", "Energies are from the Fermi level, and states are counted down to −17 eV. A shell may have gaps between its marks, so its centre is a mean and needn't be a level. Weight in a distant band can pull a mark far out, and the centre too.", "Densities of states are of both spins, and are converged to about 5%, except beside narrow peaks and in dips. Those at the Fermi level are averaged over about 0.1 eV, so beside a steep edge they take in its tail.", "The rest of the states lies in shells that aren't named, such as most elements' outer s, or in no orbital, as between the atoms. Most metals' empty p shells aren't projected on, so their neighbours' counts and shares take in part of that weight.", "The empty d shell of Sr is projected on for the shares, and not for the counts.", "The d shell of Sr is wide enough to take in part of the neighbours' states, so its weight at the Fermi level can be too high."], "values": {"filled_shells": {"Zn 3d": {"electrons_per_atom": 10.0, "centre_eV": -7.3, "lower_mark_eV": -7.6, "upper_mark_eV": -7.1}, "Al 3p": {"electrons_per_atom": 2.8, "centre_eV": -1.83, "lower_mark_eV": -5.1, "upper_mark_eV": -0.4}}, "states_at_the_fermi_level_per_eV_per_atom": 0.51, "mean_states_per_eV_per_atom_in_ranges_from_the_fermi_level": {"−1.5 to 0 eV": 0.58, "−0.3 to 0 eV": 0.51, "0 to 0.3 eV": 0.44, "0 to 1.5 eV": 0.5}, "shares_at_the_fermi_level_percent": {"Al 3p": 43, "Sr 4d": 39, "the rest": 18}, "states_at_the_fermi_level_per_eV_per_atom_of_its_element": {"Sr 4d": 0.6, "Zn 3d": 0.009, "Al 3p": 0.49}}, "structure": {"cell": {"a": 4.599, "c": 25.915}, "sites": [["Sr", "2g", 0, 0, 0.0799], ["Sr", "2g", 0, 0, 0.253], ["Sr", "2g", 0, 0, 0.4132], ["Zn", "1c", "1/3", "2/3", 0], ["Zn", "1e", "2/3", "1/3", 0], ["Zn", "2h", "1/3", "2/3", 0.3337], ["Al", "1d", "1/3", "2/3", 0.5], ["Al", "1f", "2/3", "1/3", 0.5], ["Al", "2h", "1/3", "2/3", 0.1638], ["Al", "2i", "2/3", "1/3", 0.1684], ["Al", "2i", "2/3", "1/3", 0.3324]], "relaxed_in": "r²SCAN", "starting_structure": "a calculated one from the Alexandria database"}, "ground_state": {"method": "r²SCAN", "program": "our DFT code", "energy_above_hull_meV_per_atom": 46, "magnetic_order": "none"}, "notes_on_the_results": {"notes": ["Within 1.5 eV of the Fermi level the density of states, per eV and atom and averaged over about 0.1 eV, is highest (0.64) at −0.60 eV. Within 1.5 eV of the Fermi level it is lowest (0.34) at the upper end of that range."]}, "run_times": {"this_property": ["Our DFT code, r²SCAN single point with density of states, 2 runs (18 atoms, 243 k-points, 867-point k-mesh for the density of states): 49 to 54 s each on 16 vCPUs (AMD EPYC).", "Of these, the runs added for the analysis of the shells (methods run: r²SCAN) used 14 vCPU-minutes.", "Of these, the runs added for the analysis of the Fermi level (methods run: r²SCAN) used 13 vCPU-minutes.", "A calculation may also rest on runs that weren't added for it."]}}